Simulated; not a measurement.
{"formula": "CuSi2P3", "space_group": "Cc", "property": "large polarons", "method": {"name": "r²SCAN, by Fröhlich's model and Feynman's solution of it, from the band masses, the Born charges and the vibrations at Γ", "program": "dft", "known_error": "In our tests on six simple semiconductors and halides, the electrons' coupling lay within 20% of the value that follows from measurements in five (listed by Devreese, arXiv:cond-mat/0004497) and was half of it in CuCl (whose measured phonon we took from memory), and holes, edges of d or f bands and compounds of Pb, Bi or Po weren't tested."}, "notes": ["Masses are in electron masses, at the polar phonons' energy from each band edge, and α is the Fröhlich coupling. The model leaves out short-range forces, which can trap a carrier whatever its α.", "Here k is in the reciprocal vectors of the cell that is given."], "caution": "Some of these results are doubtful; see the notes after them.", "values": {"electron_frohlich_coupling": 0.095, "electron_polaron_binding_meV": 4.7, "electron_polaron_mass_m_e": 0.4, "hole_frohlich_coupling": null, "hole_polaron_binding_meV": null, "hole_polaron_mass_m_e": null, "mean_longitudinal_polar_phonon_meV": 50}, "structure": {"cell": {"a": 6.383, "b": 11.104, "c": 6.389, "beta": 109.06}, "sites": [["Cu", "4a", 0, 0.0859, 0], ["Si", "4a", 0.0054, 0.249, 0.4969], ["Si", "4a", 0.4834, 0.0824, 0.4958], ["P", "4a", 0.1176, 0.0832, 0.3728], ["P", "4a", 0.1245, 0.2527, 0.8769], ["P", "4a", 0.1267, 0.4183, 0.3739]], "relaxed_in": "r²SCAN", "starting_structure": "a calculated one from the Alexandria database"}, "ground_state": {"method": "r²SCAN", "program": "dft", "energy_above_hull_meV_per_atom": 0, "magnetic_order": "none"}, "notes_on_the_results": {"notes": ["ε∞ is 12.69 and ε₀ is 14.1, and 1/ε∞ − 1/ε₀, as a mean over directions, is 0.00771. The longitudinal polar modes that screen most lie between 19 and 66 meV. One mean stands for them only roughly.", "Electrons, at the zone-boundary point k = (0, 1, 0): the conductivity mass is 0.39, and α uses ⟨√m⟩² = 0.51. Summed over the polar modes, α is 0.09, and with a mean phonon of 50 meV the length √(ħ/2mω) is 12.2 Å. The polaron is bound by 4.7 meV, and its mass is 0.40. With the band's anisotropy, the coupling is taken to add to the polaron's mass as α = 0.13 would in a round band. By direction and band, the masses run from about 0.18 to 2.8 or more, so one mass stands for them only roughly.", "Holes, at the zone-boundary point k = (0, 1, 0): the conductivity mass is 0.58, and α uses ⟨√m⟩² = 0.75. Summed over the polar modes, α is 0.11, and with a mean phonon of 51 meV the length √(ħ/2mω) is 10.0 Å. The polaron is bound by 5.6 meV, and its mass is 0.60. With the band's anisotropy, the coupling is taken to add to the polaron's mass as α = 0.16 would in a round band. By direction and band, the masses run from about 0.27 to 4.1 or more, so one mass stands for them only roughly. None of these numbers for the holes counts as a value, since in r²SCAN another valley, or a flat stretch of the band, lies within 0.05 eV of their edge, and the model leaves that out.", "With so narrow a calculated gap, ε∞ and a light band's mass can be far off, and the polarons' values with them.", "The remaining notes are on the crystal's structure and ground state.", "At its size, the gap in r²SCAN is typically 20 to 40% too narrow, by our tests, and can be under half the real one."]}, "run_times": {"this_property": ["r²SCAN DFPT Γ-point phonons, permittivity and Born charges with their ground state (12 atoms, 192 k-points, 192-point k-mesh for the field's response in a reduced basis): 21 min on 16 vCPUs (AMD EPYC).", "r²SCAN single point with band energies (12 atoms, 5×5×5 k-mesh, bands at 105 k-points): 9 s on 16 vCPUs (AMD EPYC).", "r²SCAN single point with band energies, 6 runs (12 atoms, 5×5×5 k-mesh): from 21 s (bands at 5 k-points) to 34 s (bands at 17 k-points) on 4 vCPUs, summing to 2.9 min.", "Together these used 5.7 vCPU-hours."]}}